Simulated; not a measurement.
{"formula": "YbCuSb", "space_group": "P6_3/mmc", "property": "plasma frequency and Fermi velocity", "method": {"name": "r²SCAN", "program": "The DFT code and BoltzTraP2 26.3.1", "known_error": "In our tests on 28 metals, its plasma frequencies missed the measured ones by 13% in the median and were mostly too high, most of all in the magnets Fe and FeSn, at 1.7 and 2.6 times the measured."}, "notes": ["BoltzTraP2 interpolated the bands from 765 irreducible k-points. The sums over the Fermi surface are at 300 K, without spin–orbit coupling. The plasma frequency is Drude's, unscreened. All electrons are taken to have one mean free path λ, which isn't calculated. Correlations that make electrons heavier are left out.", "The remaining notes are on the crystal's structure and ground state.", "r²SCAN binds trivalent Yb too weakly, by about 0.6 eV for each Yb atom beyond its usual error, and divalent YbCl₂ by 0.4, in our tests against measurement."], "caution": "Some of these results are doubtful; see the notes after them.", "structure": {"cell": {"a": 4.425, "c": 7.894}, "sites": [["Yb", "2a", 0, 0, 0], ["Cu", "2c", "1/3", "2/3", 0.25], ["Sb", "2d", "1/3", "2/3", 0.75]], "relaxed_in": "r²SCAN", "starting_structure": "a calculated one from the Materials Project"}, "values": {"plasma_frequency_eV": 2.0, "rms_fermi_velocity_1e5_m_per_s": 3.99, "resistivity_times_mean_free_path_1e-16_ohm_m2": 54.5, "lowest_plasma_frequency_eV": 1.0, "highest_plasma_frequency_eV": 2.34, "resistivity_times_mean_free_path_along_best_axis_1e-16_ohm_m2": 41.9, "resistivity_times_mean_free_path_along_worst_axis_1e-16_ohm_m2": 137}, "ground_state": {"method": "r²SCAN", "program": "dft", "energy_above_hull_meV_per_atom": 0, "magnetic_order": "none"}, "notes_on_the_results": {"notes": ["The plasma frequency is 2.34 eV in the ab plane and 1.00 along c, with a root mean square of 2.00. On their own k-mesh, these sums have 0.21 states per eV and atom at the Fermi level.", "The resistivity times λ is 41.9 × 10⁻¹⁶ Ω m² in the ab plane and 137 along c, with a harmonic mean of 54.5.", "r²SCAN puts ytterbium's filled 4f states too high, so the real crystal may be a semiconductor, with no Fermi surface.", "The remaining notes are on the crystal's structure and ground state.", "The crystal's relaxation began in space group P6_3mc with 6 atoms in the primitive cell, and ended within 0.03 Å of the higher symmetry of space group P6_3/mmc.", "r²SCAN puts ytterbium's filled 4f states too high, which often closes a gap. In that functional the crystal's electrons nearly fill whole bands, so the real one may well be a semiconductor.", "Spin–orbit coupling takes the ground state's density of states at the Fermi level from 0.25 to 1.56 per eV per atom. So large a change may come from a sharp peak, and is then unreliable."]}, "run_times": {"this_property": ["r²SCAN single point with band energies, 2 runs (6 atoms, 405 k-points): 28 s (bands at 64 k-points) and 43 s (bands at 135 k-points) on 4 vCPUs (AMD EPYC).", "r²SCAN single point with band energies, 5 runs (6 atoms, 405 k-points): from 18 s (bands at 320 k-points) to 46 s (bands at 765 k-points) on 16 vCPUs (AMD EPYC), summing to 2.0 min.", "BoltzTraP2, band interpolation and Boltzmann transport, 4 runs (6 atoms, 16 bands): from 9 s (64 irreducible k-points) to 16 s (765 irreducible k-points) on 4 vCPUs (AMD EPYC), summing to 48 s.", "Together these used 40 vCPU-minutes."]}}